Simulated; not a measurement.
{"formula": "CeV2O5", "space_group": "Cmcm", "property": "refractive index and optical absorption", "method": {"name": "r²SCAN+U by independent particles, moved to HSE06's gap, without excitons, local fields, phonons or spin–orbit coupling", "program": "dft"}, "notes": ["HSE06 can hold up moments and open a false gap in a compound that is really a metal, as many with one d electron or a mixed valence are.", "The remaining notes are on the crystal's structure and ground state.", "In our tests on oxides, the gap in r²SCAN with a U missed measured ones by 0.5 eV on average, and was about as often too wide as too narrow.", "r²SCAN+U can choose the wrong magnetic order, or give one to a crystal that really has none."], "caution": "Some of these results are doubtful; see the notes after them.", "structure": {"cell": {"a": 4.077, "b": 9.523, "c": 9.49}, "sites": [["Ce", "4c", 0, 0.0411, 0.25], ["V", "8f", 0, 0.3478, 0.0509], ["O", "4c", 0, 0.3002, 0.25], ["O", "8f", 0, 0.1623, 0.5318], ["O", "8f", 0, 0.4506, 0.618]], "relaxed_in": "r²SCAN+U (U = 1 eV on Ce and 1 eV on V)", "starting_structure": "a calculated one from the Alexandria database"}, "values": {"refractive_index_at_589_nm": null, "onset_of_direct_absorption_at_1_per_μm_eV": null}, "ground_state": {"method": "r²SCAN+U", "program": "dft", "energy_above_hull_meV_per_atom": 68, "magnetic_order": "antiferromagnetic", "kind_of_order_is_decided_in_this_method": false}, "notes_on_the_results": {"notes": ["The unshifted direct gap is under 0.15 eV. The dipoles grow as one over that gap, and a shift doesn't shrink them, so the absorption near the edge can be far too high. So none of the figures in these notes is given as a value.", "Optical spectrum by independent particles, in the DFT code with r²SCAN+U, without excitons, local fields, phonons or spin–orbit coupling. Every transition is moved up by 0.62 eV, which makes the least direct gap 0.72 eV, as in HSE06. That is also its band gap, to within 0.02 eV.", "The transition across r²SCAN+U's least direct gap is forbidden or nearly so: its Kane energy 2|p|²/m is under 0.01 eV. No transition at that point up to 3.0 eV higher has a mean Kane energy of 1 eV. But absorption is strong just above that gap, from transitions at other k-points, so this one doesn't describe the edge, which is given no Kane energy.", "Averaged over polarisations, absorption reaches 1 per μm (10⁴ cm⁻¹) at 0.72 eV, which is 0.02 eV above the band gap of 0.71 eV, and 10 per μm at 0.73 eV. At 589 nm (2.10 eV) it is 2.7 per μm.", "Up to 8 eV, the mean ε₂, smoothed by 0.1 eV, has peaks of 22 at 1.2 eV, 2.3 at 1.8 eV, 0.81 at 3.1 eV and 3.9 at 4.5 eV.", "With the ions held, the mean permittivity is 12.61 in the static limit, for a long-wave index of 3.55 and a birefringence of 2.329. At 589 nm the mean refractive index is 1.52 (2.31 along a, 1.76 along b and 0.24 along c), with a birefringence of 2.071. That photon's energy lies above the direct gap, so the index there is the real part of a complex one, and can change fast with the wavelength. The mean index rises by 0.4827 from 656 to 486 nm, for an Abbe number of 1.1, which doesn't count, since the crystal absorbs at or near those wavelengths.", "Sunlight (AM1.5G) offers 60.4 mA/cm² above the band gap of 0.71 eV, of which a film 500 nm thick on a mirror, with no reflection at its front, absorbs 54.7. With only the radiative loss of a perfect absorber with that gap, the film's efficiency would be 21.5%.", "The shift exceeds the gap that it corrects, so the strength of the absorption near the edge is uncertain. In a magnet one shift for all transitions is crude, and those within an ion's own shell, which colour many such crystals, are missing. Its magnetic order, with its orbitals, has less symmetry than the given structure, and so adds to any difference between polarisations. Domains, or warmth, would average that part out. r²SCAN+U misplaces the f levels of Ce, so the transitions from or to them are unreliable.", "The order of its spins splits polarisations that the given structure makes alike, so the spread of the onsets is unsure, and the birefringence may owe something to that order.", "The remaining notes are on the crystal's structure and ground state.", "The magnetic order is undecided, since the lowest states are too close to rank with confidence.", "An order of the f orbitals strains the crystal by up to 0.3% and shifts atoms by up to 0.03 Å, which is averaged out in the structure that is given."], "on_the_method": {"known_error": "Our tests don't cover a spectrum that fails its checks."}}, "run_times": {"this_property": ["HSE06 single point with band energies, 3 runs (32 atoms, 24 k-points, spin-polarised): from 13 min to 17 min (both of those: bands at 6 k-points) on 16 vCPUs (AMD EPYC), summing to 47 min.", "PBEsol+U single point, 2 runs (32 atoms, 6 k-points, spin-polarised): 12 to 25 s each on 4 vCPUs.", "PBEsol+U search for the lowest filling of the orbitals (32 atoms, 6 k-points, spin-polarised, light settings): 6.3 min on 4 vCPUs (Intel Xeon).", "r²SCAN+U single point with independent-particle optics, 2 runs (32 atoms, 240 k-points, spin-polarised): 3.7 min (1 k-point for the optics, 125 empty bands) and 1.8 h (173 empty bands, k·p interpolation between the k-points) on 16 vCPUs.", "Together these used 43 vCPU-hours."]}}